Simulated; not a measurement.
{"formula": "Bi2Mo2O9", "space_group": "P2_1/c", "property": "a first look at the phonon spectrum and its stability", "method": {"name": "harmonic phonons in a learned potential, starting from the crystal as relaxed in r²SCAN", "program": "the learned potential PET-OMAD", "settings": {"potential": "PET-OMAD"}, "run_in": "PET-OMAD", "by_quantity": ["standard entropy: PET-OMAD, harmonic, on a structure that the potential relaxed and DFT didn't, at 298 K", "heat capacity: PET-OMAD, harmonic, at constant volume, on a structure that the potential relaxed and DFT didn't, at 298 K", "highest phonon at Γ without LO–TO splitting: PET-OMAD, harmonic, on a structure that the potential relaxed and DFT didn't"], "in_general": "The potential, and not DFT, relaxes the crystal. Force constants come from moving each atom in a supercell. A potential has no electric fields or spins, so the LO–TO splitting is missing. In PET-MAD, 14 of 217 non-magnetic crystals known at room temperature have imaginary modes, and nine in ten of the stable ones' entropies lie within 8% of measured ones (CRC Handbook; Robie and Hemingway, 1995). The potential gives the forces, and no DFT is run. Our own scripts relax the crystal, and find the force constants and frequencies at the calculated wavevectors. phonopy interpolates, and the scripts sum over its modes."}, "notes": ["Dispersion: the lowest and highest modes' frequencies in cm⁻¹ along three lines from Γ, in the reciprocal axes of the conventional cell, up to the wave that doubles the primitive cell. A point with * is interpolated."], "caution": "Some of these results are doubtful; see the notes after them.", "values": {"has_no_imaginary_phonon_by_a_learned_potential": true, "lowest_optical_phonon_at_Γ_(negative_if_imaginary)_by_a_learned_potential_in_cm⁻¹": 38, "highest_phonon_at_Γ_without_the_LO_shift_by_a_learned_potential_in_cm⁻¹": 895, "lowest_phonon_among_the_waves_that_double_the_cell_(negative_if_imaginary)_by_a_learned_potential_in_cm⁻¹": 24, "most_imaginary_phonon_(negative_or_0_if_there_is_none)_by_a_learned_potential_in_cm⁻¹": 0, "top_of_the_phonon_spectrum_by_a_learned_potential_in_cm⁻¹": 897, "mean_phonon_frequency_by_a_learned_potential_in_cm⁻¹": 330, "ratio_of_the_lowest_phonon_gap's_upper_edge_to_its_lower_(1_if_there_is_no_gap)_by_a_learned_potential": 1.05, "zero-point_energy_by_a_learned_potential_in_meV_per_atom": 61.4, "vibrational_entropy_at_298_K_by_a_learned_potential_in_J/(K·mol_of_atoms)": 25.5, "harmonic_heat_capacity_at_298_K_by_a_learned_potential_in_J/(K·mol_of_atoms)": 19.5}, "structure": {"cell": {"a": 11.875, "b": 10.834, "c": 16.846, "beta": 134.59}, "sites": [["Bi", "4e", 0.0036, 0.1232, 0.2438], ["Bi", "4e", 0.3394, 0.6219, 0.2527], ["Bi", "4e", 0.3455, 0.6231, 0.6038], ["Bi", "4e", 0.3571, 0.1205, 0.5998], ["Mo", "4e", 0.0042, 0.6259, 0.921], ["Mo", "4e", 0.0069, 0.6283, 0.5889], ["Mo", "4e", 0.3277, 0.6225, 0.9172], ["Mo", "4e", 0.3373, 0.1323, 0.9206], ["O", "4e", 0.0817, 0.2427, 0.6798], ["O", "4e", 0.0824, 0.5073, 0.8993], ["O", "4e", 0.0925, 0.0075, 0.9067], ["O", "4e", 0.0981, 0.7425, 0.6953], ["O", "4e", 0.1372, 0.2057, 0.0364], ["O", "4e", 0.1491, 0.0549, 0.5988], ["O", "4e", 0.157, 0.5645, 0.6014], ["O", "4e", 0.1687, 0.6876, 0.0577], ["O", "4e", 0.207, 0.5126, 0.8088], ["O", "4e", 0.2158, 0.2536, 0.8984], ["O", "4e", 0.2177, 0.743, 0.9086], ["O", "4e", 0.2246, 0.0122, 0.8218], ["O", "4e", 0.4297, 0.5451, 0.0437], ["O", "4e", 0.443, 0.067, 0.0559], ["O", "4e", 0.4541, 0.692, 0.9066], ["O", "4e", 0.4586, 0.1866, 0.9044], ["O", "4e", 0.4672, 0.7366, 0.7529], ["O", "4e", 0.4735, 0.0074, 0.7478]], "relaxed_in": "r²SCAN", "starting_structure": "a measured one from the Crystallography Open Database"}, "notes_on_the_results": {"notes": ["Harmonic phonons in the learned potential PET-OMAD, which learned PBEsol, from moving each atom in a supercell at least 21 Å across. The potential itself relaxed the crystal, to 14.59 Å³ per atom, and every value here is for that structure, which DFT didn't relax. The potential has no electric fields, so a polar insulator's LO–TO splitting is missing, and the top of its spectrum may be too low.", "Stability: no mode is imaginary at the wavevectors that were calculated. Between them the interpolation dips to 12i cm⁻¹ in a few modes, which is probably its own error. A weak instability to a uniform strain can be missed.", "At Γ the optical modes are at 38, 39, 41, 42, 42, 44, 45, 47, 48, 48, 50, 51, 53, 53, 54, 55, 56, 60, 60, 61, 63, 64, 64, 66, 67, 67, 68, 69, 69, 70, 72, 72, 73, 74, 74, 75, 75, 78, 79, 80, 80, 81, 81, 81, 82, 83, 85, 86, 86, 87, 88, 89, 92, 93, 93, 95, 96, 98, 98, 100, 101, 102 (×2), 103, 103, 105, 105, 109, 109, 110, 110, 111, 111, 114, 114, 114, 115, 117, 118, 119, 120, 122, 123, 125, 125, 127, 129, 130, 132, 134, 134, 137, 138, 140, 145, 145, 146, 147, 155, 158, 158, 160, 160, 161, 162, 164, 167 (×2), 169, 169, 169, 172, 175, 175, 175, 177, 179, 181, 183, 184, 186, 187, 189, 190, 192, 195, 195, 197, 202, 202, 203, 204, 204, 209, 210, 213, 214, 217, 223, 224, 225, 232, 236, 236, 238, 244, 247, 248, 249, 249, 251, 253, 253, 258, 268, 273, 273, 273, 277, 279, 281, 284, 285, 285, 286, 289, 289, 289, 290, 296, 296, 297, 297, 300, 300, 302, 305, 306, 307, 313, 313, 314, 316, 316, 322, 323, 324, 326, 326, 329, 331, 331, 332, 335, 339, 340, 343, 344, 346, 346, 347, 347, 350, 351, 354, 354, 355, 356, 359, 359, 361, 362, 362, 364, 365, 366, 367, 368, 369, 370, 371, 373, 373, 376, 377, 378, 380, 382, 386, 406, 408, 411, 412, 433, 435, 445, 446, 451, 486, 494, 508, 556, 557, 574, 577, 698, 699, 705, 705, 705, 710, 711, 714, 715, 716, 718, 718, 728, 734, 736, 739, 742, 743, 743, 744, 744, 746, 747, 751, 753, 758, 761, 761, 762, 765, 773 (×2), 778, 782, 787, 789, 790, 796, 801, 809, 813, 820, 825, 827, 838, 848, 852, 853, 861, 862, 865, 865, 866, 867 (×2), 869, 869, 873, 874, 881, 885, 885, 888 and 895 cm⁻¹. The whole spectrum's top is 897 cm⁻¹.", "On the zone's boundary, where a wave doubles the cell, the lowest mode at each point is 24 cm⁻¹ at q = (1/2, 0, 1/2), 25 cm⁻¹ at q = (0, 0, 1/2), 27 cm⁻¹ at q = (0, 1/2, 0), 31 cm⁻¹ at q = (1/2, 0, 0), 34 cm⁻¹ at q = (1/2, 1/2, 1/2), 35 cm⁻¹ at q = (0, 1/2, 1/2) and 36 cm⁻¹ at q = (1/2, 1/2, 0). The softest has 60% of its kinetic energy on Bi, 22% on Mo and 18% on O. Here q is in the reciprocal axes of the conventional cell.", "Branches, with each element's share of their kinetic energy: 232 from 0 to 388 cm⁻¹ (63% O, 21% Bi, 16% Mo); 4 from 406 to 413 cm⁻¹ (98% O); 8 from 433 to 508 cm⁻¹ (95% O); 4 from 553 to 577 cm⁻¹ (97% O); 64 from 698 to 897 cm⁻¹ (84% O, 16% Mo). The widest gap between them spans 121 cm⁻¹. The lowest gap runs from 388 to 406 cm⁻¹, and the frequency of its upper edge is 1.05 times that of its lower edge.", "The mean frequency is 330 cm⁻¹. By element it is 91 for Bi, 269 for Mo and 397 for O. At 298 K the root-mean-square displacement along one axis, averaged over all directions, is 0.102 Å for Bi, 0.101 Å for Mo and 0.126 Å for O. No displacement here counts as a value, and each may be far off, since they rest on the longest waves, which the interpolation makes too soft.", "The zero-point energy is 61.4 meV per atom, and the vibrational free energy, with it, is 21 meV per atom at 298 K, −84 at 600 K and −279 at 1000 K. At 298 K the entropy is 25.5 and the heat capacity at constant volume 19.5 J/(K·mol of atoms), which is 78% of 3R. These leave out anharmonicity, thermal expansion and any part of the electrons or spins.", "Along (ζ, 0, 0), ζ = 0: 0 (×3), 38, 39, 41, 42, 42, 44, 45, 47, 48, 48, 50, 51, 53, 53, …, 881, 885, 885, 888, 895; ζ = 1/4*: 18, 18, 29, 36, 36, 38, 39, 42, 42, 43, 45, 46, 48, 51, 51, …, 880, 880, 885, 885, 897; ζ = 1/2: 31, 34, 34, 35, 35, 35 (×2), 37, 39, 41, 45, 50, 51, 51, 53, 55, …, 877, 881, 881, 883, 896.", "Along (0, ζ, 0), ζ = 0: as above; ζ = 1/4*: 11, 14, 14, 38, 38, 40, 41, 43, 44, 47, 49, 49, 50, 51, 51, …, 880, 882, 884, 891, 891; ζ = 1/2: 27 (×2), 28 (×2), 42 (×2), 44 (×2), 47 (×2), 50 (×2), 51 (×2), 54 (×2), 55 (×2), 57 (×2), 58 (×2), 60 (×2), 62 (×2), 63 (×2), 65 (×2), …, 869 (×2), 874 (×2), 877 (×2), 879 (×2), 887 (×2).", "Along (0, 0, ζ), ζ = 0: as above; ζ = 1/4*: 13, 13, 23, 37 (×2), 39, 40, 41, 43, 44, 47, 49, 49, 50, 51, 53, …, 882, 882, 884, 886, 893; ζ = 1/2: 25 (×2), 26 (×2), 40 (×2), 42 (×2), 45 (×2), 49 (×2), 49 (×2), 52 (×2), 54 (×2), 56 (×2), 60 (×2), 62 (×2), 64 (×2), 65 (×2), 67 (×2), …, 869 (×2), 872 (×2), 877 (×2), 882 (×2), 888 (×2)."], "on_the_method": {"caveats": ["Stability: no mode is imaginary at the wavevectors that were calculated. Between them the interpolation dips to 12i cm⁻¹ in a few modes, which is probably its own error."]}}, "run_times": {"this_calculation": ["The learned potential PET-OMAD, relaxation, and finite-displacement phonons in a supercell (832 atoms, 624 displacements): 11 min on 16 vCPUs (AMD EPYC).", "phonopy, phonon spectrum and thermal properties from given force constants (104 atoms): 20 s on 4 vCPUs (AMD EPYC).", "phonopy, phonon dispersion from given force constants (104 atoms): 4 s on 4 vCPUs (AMD EPYC).", "Together these used 2.8 vCPU-hours."]}}